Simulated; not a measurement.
{"series": "The ions of SbH₃₋ₙMeₙ, in the gas", "what_changes": "the number of H ligands that Me replaces, n", "about": "These values are gathered from the members' own records, and the series may have further members that aren't given here. A pair of members is compared in the methods that have both. The methods disagree on it if two put it in opposite orders, each by more than any stated margin, and it's otherwise too close to tell if one is within that margin. Signs are counted likewise. A percentage is null where the mean size is within the margin. Agreement between methods doesn't show that they're right.", "quantities": [{"quantity": "the vertical ionisation energy, in eV", "methods_and_checks": ["Single points in PySCF, in a triple-zeta basis with diffuse functions (quadruple zeta for CCSD(T)), on ωB97X-D3(BJ) structures, with a shared spin–orbit shift and, unless the value is vertical, zero-point energy. A member may never have been made. The check that follows covers only the members that are marked as within it. On 58 measured vertical ionisation energies of main-group molecules (all closed-shell, and mostly halides, hydrides and organics), ωB97M-V is off by a mean of 0.14 eV (1.3%), which passes the limit of 3% that was set beforehand, as do its trends."], "members": [{"member": "SbH3", "ωB97M-V": 9.83, "PBE0-D3(BJ)": 9.82, "r²SCAN-D4": 9.83, "B2GP-PLYP-D3(BJ)": 9.79, "CCSD(T)": 9.78}, {"member": "SbH2Me", "ωB97M-V": 9.2, "PBE0-D3(BJ)": 9.17, "r²SCAN-D4": 9.16, "B2GP-PLYP-D3(BJ)": 9.17, "CCSD(T)": 9.19}, {"member": "SbHMe2", "ωB97M-V": 8.73, "PBE0-D3(BJ)": 8.68, "r²SCAN-D4": 8.66, "B2GP-PLYP-D3(BJ)": 8.7, "CCSD(T)": 8.74}, {"member": "SbMe3", "ωB97M-V": 8.37, "PBE0-D3(BJ)": 8.3, "r²SCAN-D4": 8.27, "B2GP-PLYP-D3(BJ)": 8.34, "CCSD(T)": 8.4}], "agreement": {"margin": 0.05, "all methods": {"on_each_member's_sign": {"agree": 4, "disagree": 0}, "on_each_pair's_order": {"agree": 6, "disagree": 0}}, "PBE0-D3(BJ) against ωB97M-V": {"on_each_member's_sign": {"agree": 4, "disagree": 0}, "on_each_pair's_order": {"agree": 6, "disagree": 0}, "mean_difference": -0.04, "mean_absolute_difference_as_percent_of_the_mean_size": 0.4, "mean_absolute_difference_in_changes_between_members_as_percent_of_their_mean_size": 4.1}, "r²SCAN-D4 against ωB97M-V": {"on_each_member's_sign": {"agree": 4, "disagree": 0}, "on_each_pair's_order": {"agree": 6, "disagree": 0}, "mean_difference": -0.0525, "mean_absolute_difference_as_percent_of_the_mean_size": 0.6, "mean_absolute_difference_in_changes_between_members_as_percent_of_their_mean_size": 6.8}, "B2GP-PLYP-D3(BJ) against ωB97M-V": {"on_each_member's_sign": {"agree": 4, "disagree": 0}, "on_each_pair's_order": {"agree": 6, "disagree": 0}, "mean_difference": -0.0325, "mean_absolute_difference_as_percent_of_the_mean_size": 0.4, "mean_absolute_difference_in_changes_between_members_as_percent_of_their_mean_size": 0.6}, "CCSD(T) against ωB97M-V": {"on_each_member's_sign": {"agree": 4, "disagree": 0}, "on_each_pair's_order": {"agree": 6, "disagree": 0}, "mean_difference": -0.005, "mean_absolute_difference_as_percent_of_the_mean_size": 0.3, "mean_absolute_difference_in_changes_between_members_as_percent_of_their_mean_size": 5.4}}}, {"quantity": "the adiabatic ionisation energy, in eV", "methods_and_checks": ["Single points in PySCF, in a triple-zeta basis with diffuse functions (quadruple zeta for CCSD(T)), on ωB97X-D3(BJ) structures, with a shared spin–orbit shift and, unless the value is vertical, zero-point energy. A member may never have been made. Each ion has the lowest form that any start reached. Other isomers weren't searched for, and may lie lower. The check that follows covers only the members that are marked as within it. On 34 measured adiabatic ionisation energies of main-group molecules (mostly small hydrides, halides and alkyls, and none of Ga, In, Sn or Zn), ωB97M-V is off by a mean of 0.16 eV (1.6%), which passes the limit of 3% that was set beforehand, as do its trends."], "members": [{"member": "SbH3", "ωB97M-V": 9.27, "PBE0-D3(BJ)": 9.27, "r²SCAN-D4": 9.29, "B2GP-PLYP-D3(BJ)": 9.21, "CCSD(T)": 9.22}, {"member": "SbH2Me", "ωB97M-V": 8.68, "PBE0-D3(BJ)": 8.65, "r²SCAN-D4": 8.66, "B2GP-PLYP-D3(BJ)": 8.64, "CCSD(T)": 8.67}, {"member": "SbHMe2", "ωB97M-V": 8.22, "PBE0-D3(BJ)": 8.16, "r²SCAN-D4": 8.18, "B2GP-PLYP-D3(BJ)": 8.19, "CCSD(T)": 8.24}, {"member": "SbMe3", "ωB97M-V": 7.86, "PBE0-D3(BJ)": 7.78, "r²SCAN-D4": 7.8, "B2GP-PLYP-D3(BJ)": 7.84, "CCSD(T)": 7.91}], "agreement": {"margin": 0.05, "all methods": {"on_each_member's_sign": {"agree": 4, "disagree": 0}, "on_each_pair's_order": {"agree": 6, "disagree": 0}}, "PBE0-D3(BJ) against ωB97M-V": {"on_each_member's_sign": {"agree": 4, "disagree": 0}, "on_each_pair's_order": {"agree": 6, "disagree": 0}, "mean_difference": -0.0425, "mean_absolute_difference_as_percent_of_the_mean_size": 0.5, "mean_absolute_difference_in_changes_between_members_as_percent_of_their_mean_size": 5.8}, "r²SCAN-D4 against ωB97M-V": {"on_each_member's_sign": {"agree": 4, "disagree": 0}, "on_each_pair's_order": {"agree": 6, "disagree": 0}, "mean_difference": -0.025, "mean_absolute_difference_as_percent_of_the_mean_size": 0.4, "mean_absolute_difference_in_changes_between_members_as_percent_of_their_mean_size": 5.5}, "B2GP-PLYP-D3(BJ) against ωB97M-V": {"on_each_member's_sign": {"agree": 4, "disagree": 0}, "on_each_pair's_order": {"agree": 6, "disagree": 0}, "mean_difference": -0.0375, "mean_absolute_difference_as_percent_of_the_mean_size": 0.4, "mean_absolute_difference_in_changes_between_members_as_percent_of_their_mean_size": 2.8}, "CCSD(T) against ωB97M-V": {"on_each_member's_sign": {"agree": 4, "disagree": 0}, "on_each_pair's_order": {"agree": 6, "disagree": 0}, "mean_difference": 0.0025, "mean_absolute_difference_as_percent_of_the_mean_size": 0.4, "mean_absolute_difference_in_changes_between_members_as_percent_of_their_mean_size": 7.0}}}, {"quantity": "the peak of the total cross section for ionisation by electrons, in Å²", "methods_and_checks": ["The binary-encounter-Bethe (BEB) model, on PySCF's Hartree–Fock orbitals with its threshold moved to DFT's ionisation energy, or on G₀W₀'s levels from ωB97X-D3(BJ). Both have core potentials beyond Ne. On 13 measured peak cross sections of main-group molecules (etchants, CO2 and halides of Si, Ga, Ge and Sn), BEB on Hartree–Fock's levels is off by a mean of 1.54 Å² (20.6%), and it misses the limits that were set beforehand (20% in values, 50% in their differences, and 85% of those with the right sign). On those 13, BEB on G₀W₀'s levels is off by 22.7%, and misses the limits too. On 7 more (alcohols, oxides of nitrogen and C2H2), which are too few to judge, the two are off by 12.5% and 20.6%, or 16.1% and 19.5% with a rough value for SiMe4."], "members": [{"member": "SbH3", "BEB on Hartree–Fock's levels": 6.08, "BEB on G₀W₀'s levels": 6.34}, {"member": "SbH2Me", "BEB on Hartree–Fock's levels": 8.57, "BEB on G₀W₀'s levels": 9.13}, {"member": "SbHMe2", "BEB on Hartree–Fock's levels": 11.1, "BEB on G₀W₀'s levels": 12.0}, {"member": "SbMe3", "BEB on Hartree–Fock's levels": 13.8, "BEB on G₀W₀'s levels": 15.0}], "agreement": {"BEB on G₀W₀'s levels against BEB on Hartree–Fock's levels": {"on_each_member's_sign": {"agree": 4, "disagree": 0}, "on_each_pair's_order": {"agree": 6, "disagree": 0}, "mean_difference": 0.73, "mean_absolute_difference_as_percent_of_the_mean_size": 7.4, "mean_absolute_difference_in_changes_between_members_as_percent_of_their_mean_size": 12.3}}}, {"quantity": "the mean static electronic polarisability, in Å³", "methods_and_checks": ["ωB97M-V without its VV10 term, in PySCF, with all electrons in x2c-TZVPPall and diffuse functions. The polarisability is the electronic part alone, from the dipole in small static fields. The check that follows covers only the members that are marked as within it. On 16 measured polarisabilities (of hydrides, halides, three metallocenes and OsO4), ωB97M-V is off by a mean of 0.31 Å³ (3.6%), which passes the limit of 6% that was set beforehand, as do its trends."], "members": [{"member": "SbH3", "ωB97M-V": 6.85}, {"member": "SbH2Me", "ωB97M-V": 8.8}, {"member": "SbHMe2", "ωB97M-V": 10.7}, {"member": "SbMe3", "ωB97M-V": 12.7}]}]}